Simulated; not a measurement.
{"series": "Ions by the loss of OEt from Si(NMe2)ₙ(OEt), in the gas", "what_changes": "the number of NMe2 ligands, n", "about": "These values are gathered from the members' own records, and the series may have further members that aren't given here. A pair of members is compared in the methods that have both. The methods disagree on it if two put it in opposite orders, each by more than any stated margin, and it's otherwise too close to tell if one is within that margin. Signs are counted likewise. A percentage is null where the mean size is within the margin. Agreement between methods doesn't show that they're right.", "quantities": [{"quantity": "the threshold at 0 K of dissociative attachment, with the electron on what is lost, in eV", "methods_and_checks": ["A threshold is the least energy that an electron has to bring for the parts at rest, with no barrier or resonance calculated, and a negative one means that the step gives out energy. Single points in PySCF, in a triple-zeta basis with diffuse functions (quadruple zeta for CCSD(T)), on ωB97X-D3(BJ) structures, with a shared spin–orbit shift and, unless the value is vertical, zero-point energy. A member may never have been made. Each ion has the lowest form that any start reached. Other isomers weren't searched for, and may lie lower. Thresholds of attachment aren't checked against measurements."], "members": [{"member": "e⁻ + Si(OEt) → Si + OEt⁻", "ωB97M-V": 2.98, "PBE0-D3(BJ)": 2.91, "r²SCAN-D4": 2.86, "B2GP-PLYP-D3(BJ)": 2.94, "CCSD(T)": 2.89}, {"member": "e⁻ + Si(NMe2)(OEt) → Si(NMe2) + OEt⁻", "ωB97M-V": 3.04, "PBE0-D3(BJ)": 2.85, "r²SCAN-D4": 2.79, "B2GP-PLYP-D3(BJ)": 2.95, "CCSD(T)": 2.96}, {"member": "e⁻ + Si(NMe2)2(OEt) → Si(NMe2)2 + OEt⁻", "ωB97M-V": 1.18, "PBE0-D3(BJ)": 1.38, "r²SCAN-D4": 1.43, "B2GP-PLYP-D3(BJ)": 1.33}, {"member": "e⁻ + Si(NMe2)3(OEt) → Si(NMe2)3 + OEt⁻", "ωB97M-V": 3.68, "PBE0-D3(BJ)": 3.39, "r²SCAN-D4": 3.28, "B2GP-PLYP-D3(BJ)": 3.57}], "agreement": {"margin": 0.05, "all methods": {"on_each_member's_sign": {"agree": 4, "disagree": 0}, "on_each_pair's_order": {"agree": 5, "disagree": 1}}, "PBE0-D3(BJ) against ωB97M-V": {"on_each_member's_sign": {"agree": 4, "disagree": 0}, "on_each_pair's_order": {"agree": 5, "disagree": 1}, "mean_difference": -0.0875, "mean_absolute_difference_as_percent_of_the_mean_size": 6.9, "mean_absolute_difference_in_changes_between_members_as_percent_of_their_mean_size": 21.0}, "r²SCAN-D4 against ωB97M-V": {"on_each_member's_sign": {"agree": 4, "disagree": 0}, "on_each_pair's_order": {"agree": 5, "disagree": 1}, "mean_difference": -0.13, "mean_absolute_difference_as_percent_of_the_mean_size": 9.4, "mean_absolute_difference_in_changes_between_members_as_percent_of_their_mean_size": 27.5}, "B2GP-PLYP-D3(BJ) against ωB97M-V": {"on_each_member's_sign": {"agree": 4, "disagree": 0}, "on_each_pair's_order": {"agree": 5, "disagree": 0, "too_close_to_tell": 1}, "mean_difference": -0.0225, "mean_absolute_difference_as_percent_of_the_mean_size": 3.6, "mean_absolute_difference_in_changes_between_members_as_percent_of_their_mean_size": 11.0}, "CCSD(T) against ωB97M-V": {"on_each_member's_sign": {"agree": 2, "disagree": 0}, "on_each_pair's_order": {"agree": 1, "disagree": 0}, "mean_difference": -0.085, "mean_absolute_difference_as_percent_of_the_mean_size": 2.8, "mean_absolute_difference_in_changes_between_members_as_percent_of_their_mean_size": 16.7}}}, {"quantity": "the threshold at 0 K of dissociative ionisation, in eV", "methods_and_checks": ["A threshold is the least energy that an electron has to bring for the parts at rest, with no barrier or resonance calculated, and a negative one means that the step gives out energy. Single points in PySCF, in a triple-zeta basis with diffuse functions (quadruple zeta for CCSD(T)), on ωB97X-D3(BJ) structures, with a shared spin–orbit shift and, unless the value is vertical, zero-point energy. A member may never have been made. Each ion has the lowest form that any start reached. Other isomers weren't searched for, and may lie lower. The check that follows covers only the members that are marked as within it. On 16 measured thresholds of dissociative ionisation (of halomethanes, three hydrides and three carbonyls), ωB97M-V is off by a mean of 0.25 eV (2.1%), which passes the limit of 3% that was set beforehand, as do its trends."], "members": [{"member": "e⁻ + Si(OEt) → Si⁺ + OEt + 2 e⁻", "note": "OEt keeps 1 imaginary mode, of up to 64i cm⁻¹, which pushing the atoms that way didn't remove.", "ωB97M-V": 12.42, "PBE0-D3(BJ)": 12.56, "r²SCAN-D4": 12.65, "B2GP-PLYP-D3(BJ)": 12.55, "CCSD(T)": 12.66}, {"member": "e⁻ + Si(NMe2)(OEt) → Si(NMe2)⁺ + OEt + 2 e⁻", "note": "OEt keeps 1 imaginary mode, of up to 64i cm⁻¹, which pushing the atoms that way didn't remove.", "ωB97M-V": 10.82, "PBE0-D3(BJ)": 10.84, "r²SCAN-D4": 10.86, "B2GP-PLYP-D3(BJ)": 10.91, "CCSD(T)": 11.02}, {"member": "e⁻ + Si(NMe2)2(OEt) → Si(NMe2)2⁺ + OEt + 2 e⁻", "note": "OEt keeps 1 imaginary mode, of up to 64i cm⁻¹, which pushing the atoms that way didn't remove.", "ωB97M-V": 10.28, "PBE0-D3(BJ)": 10.18, "r²SCAN-D4": 10.16, "B2GP-PLYP-D3(BJ)": 10.31}, {"member": "e⁻ + Si(NMe2)3(OEt) → Si(NMe2)3⁺ + OEt + 2 e⁻", "note": "OEt keeps 1 imaginary mode, of up to 64i cm⁻¹, which pushing the atoms that way didn't remove.", "ωB97M-V": 10.0, "PBE0-D3(BJ)": 9.84, "r²SCAN-D4": 9.79, "B2GP-PLYP-D3(BJ)": 9.98}], "agreement": {"margin": 0.05, "all methods": {"on_each_member's_sign": {"agree": 4, "disagree": 0}, "on_each_pair's_order": {"agree": 6, "disagree": 0}}, "PBE0-D3(BJ) against ωB97M-V": {"on_each_member's_sign": {"agree": 4, "disagree": 0}, "on_each_pair's_order": {"agree": 6, "disagree": 0}, "mean_difference": -0.025, "mean_absolute_difference_as_percent_of_the_mean_size": 1.0, "mean_absolute_difference_in_changes_between_members_as_percent_of_their_mean_size": 13.1}, "r²SCAN-D4 against ωB97M-V": {"on_each_member's_sign": {"agree": 4, "disagree": 0}, "on_each_pair's_order": {"agree": 6, "disagree": 0}, "mean_difference": -0.015, "mean_absolute_difference_as_percent_of_the_mean_size": 1.4, "mean_absolute_difference_in_changes_between_members_as_percent_of_their_mean_size": 19.0}, "B2GP-PLYP-D3(BJ) against ωB97M-V": {"on_each_member's_sign": {"agree": 4, "disagree": 0}, "on_each_pair's_order": {"agree": 6, "disagree": 0}, "mean_difference": 0.0575, "mean_absolute_difference_as_percent_of_the_mean_size": 0.6, "mean_absolute_difference_in_changes_between_members_as_percent_of_their_mean_size": 6.5}, "CCSD(T) against ωB97M-V": {"on_each_member's_sign": {"agree": 2, "disagree": 0}, "on_each_pair's_order": {"agree": 1, "disagree": 0}, "mean_difference": 0.22, "mean_absolute_difference_as_percent_of_the_mean_size": 1.9, "mean_absolute_difference_in_changes_between_members_as_percent_of_their_mean_size": 2.5}}}, {"quantity": "the threshold at 0 K of dissociative attachment, with the electron on what remains, in eV", "methods_and_checks": ["A threshold is the least energy that an electron has to bring for the parts at rest, with no barrier or resonance calculated, and a negative one means that the step gives out energy. Single points in PySCF, in a triple-zeta basis with diffuse functions (quadruple zeta for CCSD(T)), on ωB97X-D3(BJ) structures, with a shared spin–orbit shift and, unless the value is vertical, zero-point energy. A member may never have been made. Each ion has the lowest form that any start reached. Other isomers weren't searched for, and may lie lower. Thresholds of attachment aren't checked against measurements."], "members": [{"member": "e⁻ + Si(OEt) → Si⁻ + OEt", "note": "OEt keeps 1 imaginary mode, of up to 64i cm⁻¹, which pushing the atoms that way didn't remove.", "ωB97M-V": 3.25, "PBE0-D3(BJ)": 2.92, "r²SCAN-D4": 2.83, "B2GP-PLYP-D3(BJ)": 3.3, "CCSD(T)": 3.14}, {"member": "e⁻ + Si(NMe2)(OEt) → Si(NMe2)⁻ + OEt", "note": "The singlet of Si(NMe2)⁻ lies too close to its triplet to be sure of its spin. OEt keeps 1 imaginary mode, of up to 64i cm⁻¹, which pushing the atoms that way didn't remove.", "ωB97M-V": 4.53, "PBE0-D3(BJ)": 4.08, "r²SCAN-D4": 3.99, "B2GP-PLYP-D3(BJ)": 4.49, "CCSD(T)": 4.48}, {"member": "e⁻ + Si(NMe2)3(OEt) → Si(NMe2)3⁻ + OEt", "note": "OEt keeps 1 imaginary mode, of up to 64i cm⁻¹, which pushing the atoms that way didn't remove.", "ωB97M-V": 4.1, "PBE0-D3(BJ)": 3.96, "r²SCAN-D4": 3.91, "B2GP-PLYP-D3(BJ)": 4.25}], "agreement": {"margin": 0.05, "all methods": {"on_each_member's_sign": {"agree": 3, "disagree": 0}, "on_each_pair's_order": {"agree": 3, "disagree": 0}}, "PBE0-D3(BJ) against ωB97M-V": {"on_each_member's_sign": {"agree": 3, "disagree": 0}, "on_each_pair's_order": {"agree": 3, "disagree": 0}, "mean_difference": -0.307, "mean_absolute_difference_as_percent_of_the_mean_size": 7.7, "mean_absolute_difference_in_changes_between_members_as_percent_of_their_mean_size": 24.2}, "r²SCAN-D4 against ωB97M-V": {"on_each_member's_sign": {"agree": 3, "disagree": 0}, "on_each_pair's_order": {"agree": 3, "disagree": 0}, "mean_difference": -0.383, "mean_absolute_difference_as_percent_of_the_mean_size": 9.7, "mean_absolute_difference_in_changes_between_members_as_percent_of_their_mean_size": 27.3}, "B2GP-PLYP-D3(BJ) against ωB97M-V": {"on_each_member's_sign": {"agree": 3, "disagree": 0}, "on_each_pair's_order": {"agree": 3, "disagree": 0}, "mean_difference": 0.0533, "mean_absolute_difference_as_percent_of_the_mean_size": 2.0, "mean_absolute_difference_in_changes_between_members_as_percent_of_their_mean_size": 14.8}, "CCSD(T) against ωB97M-V": {"on_each_member's_sign": {"agree": 2, "disagree": 0}, "on_each_pair's_order": {"agree": 1, "disagree": 0}, "mean_difference": -0.08, "mean_absolute_difference_as_percent_of_the_mean_size": 2.1, "mean_absolute_difference_in_changes_between_members_as_percent_of_their_mean_size": 4.7}}}]}